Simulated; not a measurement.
{"formula": "Ca3Pt3Al", "space_group": "Cmcm", "property": "Bader charges", "method": {"name": "r²SCAN, with Bader's analysis of the density", "program": "our DFT code", "known_error": "In our tests on over 100 crystals, our DFT code's and VASP's mean charges of an element differed by 0.01 e in the median, and by about 0.3 e at most, in perchlorates, where our DFT code's match a calculation with all the electrons."}, "notes": ["Sites are numbered by element in the order of the structure's list, and are given only where an element's atoms differ by 0.05 e or more.", "A Bader charge is not an oxidation state: in a salt it's usually smaller, and in an alloy it also counts how the atoms share the space.", "Our own script averages the atoms' charges, and gives any maximum of the density on a bond between two like atoms of a non-metal or metalloid to those atoms.", "Electrons between the atoms, as in an electride, count as an atom's unless the density has a maximum there.", "The values leave out spin–orbit coupling."], "values": {"mean_charges_e": {"Ca": 1.38, "Pt": -1.89, "Al": 1.55}, "charges_of_unlike_sites_e": {"Pt1": -1.6, "Pt2": -2.04}, "mean_basin_volumes_Å3": {"Ca": 14.1, "Pt": 33.2, "Al": 11.6}}, "structure": {"cell": {"a": 4.129, "b": 10.622, "c": 13.988}, "sites": [["Ca", "4c", 0, 0.0043, 0.25], ["Ca", "8f", 0, 0.2872, 0.1068], ["Pt", "4c", 0, 0.7064, 0.25], ["Pt", "8f", 0, 0.424, 0.5851], ["Al", "4a", 0, 0, 0]], "relaxed_in": "r²SCAN", "starting_structure": "a calculated one from the Alexandria database"}, "ground_state": {"method": "r²SCAN", "program": "our DFT code", "energy_above_hull_meV_per_atom": 23, "magnetic_order": "none"}, "run_times": {"this_property": ["Our DFT code, r²SCAN single point with Bader charges (14 atoms, 288 k-points): 12 s on 16 vCPUs (AMD EPYC)."]}}